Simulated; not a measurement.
{"formula": "Sc5Zr5Sb6", "space_group": "Amm2", "property": "relaxed structure and formation energy", "method": {"name": "r²SCAN", "program": "dft", "known_error": "On compounds other than oxides and halides in our tests, it missed measured formation enthalpies by 0.06 eV per atom and volumes by 1.6% on average. Its competing phases and elements may have used any of our builds. Put on one zero, their energies agreed within 0.13 meV per atom in nine of ten, but about one magnetic run in fifty ended in another state."}, "notes": ["A learned potential took the relaxation's first steps, and DFT finished it. No distortion of lower symmetry was looked for, except any that an order of spins or orbitals brings, so the crystal may be unstable against one.", "The values with spin–orbit coupling rest on a further run, with no atom moved. All the others leave it out.", "The hull is built from a list of measured and predicted phases of these elements, in the same method. Most of those were relaxed by a learned potential and then loosely by DFT, which in a few left the potential's cell as it was.", "In our tests the cohesive energies of 22 transition metals missed by 0.4 eV per atom on average, and a compound carries its elements' errors in proportion.", "The states at the Fermi level are averaged over about 0.1 eV.", "A label such as Sc1 counts that element's sites, in the structure's order.", "Our list of phases has no other structure of this formula, so none was compared."], "structure": {"cell": {"a": 5.824, "b": 14.729, "c": 8.512}, "sites": [["Sc", "2a", 0, 0, 0], ["Sc", "4d", 0, 0.128, 0.3868], ["Sc", "4e", 0.5, 0.129, 0.1311], ["Zr", "2b", 0.5, 0, 0.5207], ["Zr", "8f", 0.2504, 0.1662, 0.7576], ["Sb", "2a", 0, 0, 0.641], ["Sb", "2b", 0.5, 0, 0.8797], ["Sb", "4d", 0, 0.1907, 0.0678], ["Sb", "4e", 0.5, 0.1919, 0.449]], "relaxed_in": "r²SCAN", "before_relaxation": {"source": "a calculated one from the Alexandria database", "space_group": "Amm2", "cell": {"a": 5.84, "b": 14.749, "c": 8.525}, "sites": [["Sc", "2a", 0, 0, 0], ["Sc", "4d", 0, 0.1271, 0.384], ["Sc", "4e", 0.5, 0.128, 0.1304], ["Zr", "2b", 0.5, 0, 0.5174], ["Zr", "8f", 0.2502, 0.1663, 0.756], ["Sb", "2a", 0, 0, 0.6406], ["Sb", "2b", 0.5, 0, 0.8762], ["Sb", "4d", 0, 0.1915, 0.0653], ["Sb", "4e", 0.5, 0.1926, 0.448]]}}, "values": {"formation_energy_eV_per_atom": -0.905, "energy_above_hull_meV_per_atom": 0, "cohesive_energy_eV_per_atom": 4.9, "band_gap_eV": 0.0, "states_at_fermi_level_per_eV_per_atom": 0.5, "unenhanced_sommerfeld_coefficient_mJ_per_K2_per_mol_of_atoms": 1.18, "density_g_per_cm3": 6.42, "volume_Å3_per_atom": 22.82, "magnetic_order": "none", "formation_energy_with_spin_orbit_eV_per_atom": -0.904, "band_gap_with_spin_orbit_eV": 0.0, "states_at_fermi_level_with_spin_orbit_per_eV_per_atom": 0.5, "dimensions_of_bonding": 3, "is_polar": true, "nearest_neighbours_Å": {"Sc–Sb": 2.86, "Zr–Sb": 2.89, "Zr–Zr": 2.91}, "neighbours": {"Sc1 and Sc3": "5 Sb at 2.86 to 3.10 Å, 4 Zr at 3.52 to 3.54 Å and 4 Sc at 3.64 to 3.65 Å", "Sc2": "5 Sb (2 at 2.87, 1 at 3.08 and 2 at 3.11 Å), 6 Zr (2 at 3.52, 2 at 3.54 and 2 at 3.65 Å) and 2 Sc at 3.64 Å", "Zr1": "5 Sb (2 at 2.89, 1 at 3.06 and 2 at 3.09 Å), 4 Zr at 3.49 Å and 4 Sc at 3.65 Å", "Zr2": "3 Zr (1 at 2.91, 1 at 2.92 and 1 at 3.49 Å), 6 Sb (2 at 3.02, 3 at 3.03 and 1 at 3.04 Å) and 5 Sc (3 at 3.52 and 2 at 3.54 Å)", "Sb1": "3 Sc (2 at 2.87 and 1 at 3.06 Å) and 6 Zr (4 at 3.02 and 2 at 3.09 Å)", "Sb2": "4 Sc (2 at 2.86 and 2 at 3.09 Å) and 5 Zr (4 at 3.03 and 1 at 3.06 Å)", "Sb3": "5 Sc (2 at 2.87, 1 at 3.08 and 2 at 3.10 Å) and 4 Zr (2 at 3.03 and 2 at 3.04 Å)", "Sb4": "4 Sc (1 at 2.86, 1 at 3.06 and 2 at 3.11 Å) and 5 Zr (1 at 2.89, 2 at 3.02 and 2 at 3.03 Å)"}, "shortest_distances_of_other_pairs_Å": {"Sb–Sb": 3.53}, "lowest_mixture_of_other_formulas": [{"formula": "Sc3Zr2Sb3", "space_group": "P6_3/mcm", "share_of_atoms": 0.75, "formation_energy_eV_per_atom": -0.923, "structure_is_from": "Alexandria"}, {"formula": "Zr2Sb", "space_group": "I4/mmm", "share_of_atoms": 0.188, "formation_energy_eV_per_atom": -0.745, "structure_is_from": "the Materials Project"}, {"formula": "ScSb", "space_group": "Fm-3m", "share_of_atoms": 0.062, "formation_energy_eV_per_atom": -1.121, "structure_is_from": "the Materials Project"}], "energy_above_that_mixture_meV_per_atom": -3}, "notes_on_the_results": {"notes": ["The formation energy is relative to hcp Sc (ferromagnetic in r²SCAN, unlike the real metal; the moments lower that metal by about 40 meV per Sc atom), ω-Zr (lower in r²SCAN than its usual form) and rhombohedral Sb.", "The relaxed crystal is itself among the listed phases, one from Alexandria.", "No lower state came from starting with parallel or opposed spins."]}, "run_times": {"relaxation_and_ground_state": ["The learned potential PET-MAD, first guess at the structure, which DFT may not use (16 atoms): 9 s on 4 vCPUs (AMD EPYC).", "r²SCAN single point, 3 runs (16 atoms): from 22 s (96 k-points, light settings) to 27 s (24 k-points, spin-polarised) on 4 vCPUs (AMD EPYC), summing to 74 s.", "r²SCAN single point, 9 runs: from 12 s (16 atoms, 96 k-points, spin-polarised, light settings) to 37 s (32 atoms, 45 k-points, spin-polarised, light settings) on 16 vCPUs (AMD EPYC), summing to 3.3 min.", "r²SCAN relaxation (16 atoms, 120 k-points, 5 steps): 23 s on 16 vCPUs (AMD EPYC).", "r²SCAN single point with band energies (16 atoms, 120 k-points, bands at 118 k-points): 33 s on 16 vCPUs (AMD EPYC).", "r²SCAN single point with density of states (16 atoms, 60 k-points, 480-point k-mesh for the density of states): 28 s on 16 vCPUs (AMD EPYC).", "r²SCAN+SOC single point with density of states (16 atoms, 60 k-points, 480-point k-mesh for the density of states): 84 s on 16 vCPUs (AMD EPYC).", "Together these used 1.7 vCPU-hours."]}}